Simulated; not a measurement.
{"formula": "BaZnO2", "space_group": "P3_121", "property": "point defect", "of": {"defect": "Al on Zn's site"}, "method": {"name": "r²SCAN supercell at one k-point, searched from several starting structures in PBEsol, relaxed in VASP, given its energies by single points in our DFT code, corrected for its size, and set against HSE06's band edges", "program": "VASP 6.6.1 for the supercells' structures, with our DFT code for their energies, our DFT code for the band edges and the permittivity, and pydefect 0.10.1 for the correction", "known_error": "Twenty donors' levels were 0.15 eV from measured ones on average, but the seven deeper than 0.1 eV were 0.4 off and the worst 1.4; formation energies were 0.5 eV off for Schottky and Frenkel pairs, nearly all in halides, and a like calculation of neutral oxygen vacancies was 0.8 eV off. All those tests but the oxygen vacancies' had VASP's energies for the supercells, and not our DFT code's. The cells weren't relaxed again in our DFT code, which would usually change the energies only slightly."}, "notes": ["Charges from +1 to −1 were calculated, in a supercell of 72 atoms whose images lie 10.2 Å apart. There, at one mean-value k-point, away from Γ, VASP relaxed nine defect structures with PBEsol, and then, with r²SCAN, the best at each charge that the defect held. A relaxation stops, often at its first step in the second functional, once it is predicted to gain under 4 meV more in the first or 8 meV in the second, and that gain is counted. One that runs out of steps may have up to 50 meV left. The size correction (after Kumagai and Oba) uses a static permittivity of 13.2 to 14.4 by axis.", "The remaining notes are on the crystal's structure and ground state.", "The gap in r²SCAN is typically 20 to 30% too narrow, by our tests."], "structure": {"cell": {"a": 5.88, "c": 6.729}, "sites": [["Ba", "3a", 0.3458, 0, "1/3"], ["Zn", "3b", 0.4162, 0, "5/6"], ["O", "6c", 0.1269, 0.7035, 0.9592]], "relaxed_in": "r²SCAN", "starting_structure": "a measured one from the Crystallography Open Database"}, "values": {"host_band_gap_eV": 3.94, "stable_charges": [1, 0], "further_charges_may_be_stable": true, "transition_levels": [{"charges": "+1/0", "above_valence_band_eV": 3.91, "below_conduction_band_eV": 0.03, "kind": "shallow donor"}], "formation_energy_with_fermi_level_at_valence_band_top_eV": {"+1": -2.44, "0": 1.47, "-1": 5.61}, "formation_energy_with_fermi_level_in_mid_gap_eV": -0.47, "growth_for_these_energies": {"favours_the_defect": "most", "chemical_potentials_from_elements_at_0_K_eV": {"Al": -3.86, "Zn": -0.05}, "in_equilibrium_with": ["solid Ba₂ZnO₃ from the Materials Project", "solid BaZn₁₃ from the Materials Project", "solid Ba₃Al₄O₉ (structure by analogy)"]}}, "ground_state": {"method": "r²SCAN", "program": "our DFT code", "energy_above_hull_meV_per_atom": 0, "magnetic_order": "none"}, "notes_on_the_results": {"notes": ["Aligned by the mean electrostatic potential, HSE06's valence-band top lies 0.83 eV below r²SCAN's, and its conduction-band bottom 0.29 eV above r²SCAN's, whose gap is 2.82 eV with the supercell's settings. Unless it is said below, a deep level stays put while those edges move, so its depth changes by that edge's shift.", "The formation energies and levels are from single points in our DFT code with r²SCAN, at the same k-point, on the structures that VASP relaxed: the perfect cell's and the defect's at charges of +1 and −1. The elements' energies are our DFT code's too, as the chemical potentials are. The structures, the spins, the orbitals that decide which states count and the band masses are VASP's. So are r²SCAN's own gap and band edges above.", "The level (+1/0) is shallow: no deeper state of its electron was found by a search that began in PBEsol, and a hydrogen-like model with a calculated band mass of 0.39 free-electron masses binds it by roughly 0.029 eV. No negative state was found to be stable in the gap (though the crossing (+1/−1) lies only 0.09 eV inside the conduction band).", "At a charge of +1, it has 4 O at 1.76 to 1.79 Å, where Zn had 4 O at 1.92 to 2.02 Å.", "At a charge of −1 it or the atoms near it can rearrange, but the best such structure that was found misses being stable by 0.20 eV where it comes nearest: it has 4 O at 1.72 to 1.80 Å, where Zn had 4 O at 1.92 to 2.02 Å, and one O atom has moved 0.7 Å towards the defect's site.", "At a charge of −1 each of the search's usual starting structures that settled in PBEsol left the extra electrons in its conduction band, which lies too low, or just below it, in an orbital that reaches far from the defect. In the perfect supercell, the best of nine other k-points puts the lowest empty level 0.81 eV higher than the usual one does. So four distorted starting structures were relaxed again at that k-point, whose total energies can't be set against the usual one's. The lowest structure that kept those electrons localised was relaxed in r²SCAN at the usual k-point, and kept them there too. Their orbital's largest share, 35%, is on one Zn.", "O₂ is taken as no richer than at 1000 K and 1 bar, and all else is at 0 K. With the Fermi level less than 2.44 eV above the valence-band top its energy is below zero, so it would form until it had pushed the Fermi level back.", "A DX centre isn't ruled out, since the search tried only a few distorted starting structures at a charge of −1. Only the nearest neighbours are listed, so longer bonds may be left out. HSE06 often makes so wide a gap too narrow, by a few tenths of an eV or, in the widest, by over 2 eV, so levels may lie further from one edge or both than is given, and one just inside the true gap may be missed. The edges' error also passes into the formation energies of charged states, and of those with a shallow or localised carrier."]}, "run_times": {"this_property": ["Our DFT code, r²SCAN single point, 4 runs: from 11 s (12 atoms, 4×4×4 k-mesh) to 35 s (72 atoms, 1 k-point, charged cell) on 4 vCPUs (Intel Xeon), summing to 1.9 min.", "Our DFT code, HSE06 single point with band energies (12 atoms, 4×4×4 k-mesh, bands at 1 k-point): 26 s on 16 vCPUs (AMD EPYC).", "Our DFT code, r²SCAN single point with band energies (12 atoms, 5×5×5 k-mesh, bands at 4 k-points): 8 s on 4 vCPUs (AMD EPYC 9R45).", "Our DFT code, r²SCAN DFPT Γ-point phonons, permittivity and Born charges with their ground state (12 atoms, 100 k-points, 100-point k-mesh for the density and further k-points of its own for the field's response): 86 s on 4 vCPUs (AMD EPYC 9R45).", "pydefect, finite-size charge corrections, 9 runs: 2 to 3 s each on 4 vCPUs, summing to 26 s.", "Its runs, timed or not, include those on the perfect crystal, and any on an element, but not those behind its hull of competing phases."]}}